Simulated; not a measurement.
{"formula": "Sr2FeWO6", "space_group": "P-1", "property": "band gap", "method": {"name": "HSE06, without phonons or spin–orbit coupling, but for the values that name the coupling", "program": "dft", "known_error": "In our tests on 44 magnetic insulators of 3d metals, HSE06 missed the measured gap, mostly an edge of absorption, by 0.7 eV on average, and was usually too wide."}, "notes": ["Whether the gap is direct is judged in the zone of the magnetic cell, which is twice as large as the crystal's primitive cell and folds its bands.", "That is with the moments along c, and is only an estimate, since a magnet's band edges may be other states in the two methods.", "The remaining notes are on the crystal's structure and ground state.", "r²SCAN+U can choose the wrong magnetic order, or give one to a crystal that really has none."], "caution": "The crystal's structure or ground state is in some doubt; see the notes after the results.", "structure": {"cell": {"a": 5.578, "b": 5.662, "c": 9.701, "alpha": 89.45, "beta": 73.37, "gamma": 60.85}, "sites": [["Sr", "2i", 0.2422, 0.3795, 0.1267], ["Sr", "2i", 0.2523, 0.8744, 0.6218], ["Fe", "1a", 0, 0, 0], ["Fe", "1g", 0, 0.5, 0.5], ["W", "2i", 0.4943, 0.7521, 0.2485], ["O", "2i", 0.201, 0.8559, 0.1537], ["O", "2i", 0.2299, 0.3471, 0.6524], ["O", "2i", 0.2408, 0.0931, 0.3791], ["O", "2i", 0.2629, 0.5914, 0.8801], ["O", "2i", 0.3095, 0.583, 0.3807], ["O", "2i", 0.3294, 0.0866, 0.8838]], "relaxed_in": "r²SCAN+U (U = 2.5 eV on Fe and 3 eV on W)", "starting_structure": "a calculated one from the Materials Project"}, "values": {"band_gap_eV": 2.06, "gap_type": "indirect", "least_direct_gap_eV": 2.13, "band_gap_with_spin_orbit_eV": 2.03, "sizes_of_the_largest_moments_within_atomic_spheres_μB": {"Fe": 3.46}}, "measured": ["Measured on Sr2FeWO6 (P21/c): ordered moment 3.86 μB (for Fe, 10 K, neutron powder diffraction)."], "ground_state": {"method": "r²SCAN+U", "program": "dft", "energy_above_hull_meV_per_atom": 0, "band_gap_eV": 1.71, "band_gap_with_spin_orbit_eV": 1.68, "magnetic_order": "antiferromagnetic"}, "notes_on_the_results": {"notes": ["The gap with spin–orbit coupling is HSE06's, less the 0.03 eV that the coupling takes from the gap in r²SCAN+U on this structure.", "The remaining notes are on the crystal's structure and ground state.", "The crystal's relaxation began in space group P1 with 20 atoms in the primitive cell, and ended within 0.03 Å of the higher symmetry of space group P-1.", "The lowest calculated mixture of competing phases rests on the fitted energy of Fe, with which that metal's compounds are usually off by 0.1 eV for each of its atoms, and seldom by over 0.3. Alloys and other metal-rich compounds of Fe are left out in r²SCAN+U, and one of them might lower the mixture."]}, "run_times": {"this_property": ["HSE06 single point with band energies, 2 runs (40 atoms, 18 k-points, bands at 7 k-points, spin-polarised): 2.6 to 2.9 min each on 32 vCPUs (AMD EPYC).", "PBEsol+U single point, 2 runs (40 atoms, 8 k-points, spin-polarised): 35 to 57 s each on 4 vCPUs (AMD EPYC).", "PBEsol+U search for the lowest filling of the orbitals (40 atoms, 8 k-points, spin-polarised, light settings): 2.1 min on 4 vCPUs (AMD EPYC).", "Together these used 3.2 vCPU-hours."]}}